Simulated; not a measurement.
{"formula": "K3NpO4(OH)2·2H2O", "space_group": "P2_1/c", "property": "large polarons", "method": {"name": "r²SCAN, by Fröhlich's model and Feynman's solution of it, from the band masses, the Born charges and the vibrations at Γ", "program": "dft", "known_error": "In our tests on six simple semiconductors and halides, the electrons' coupling lay within 20% of the value that follows from measurements in five (listed by Devreese, arXiv:cond-mat/0004497) and was half of it in CuCl (whose measured phonon we took from memory), and holes, edges of d or f bands and compounds of Pb, Bi or Po weren't tested."}, "notes": ["Spin–orbit coupling is left out. Where an edge is made of the levels of Np, other than s levels, it can change that carrier's mass severalfold, and the other values change with the mass.", "Masses are in electron masses, at the polar phonons' energy from each band edge, and α is the Fröhlich coupling. The model leaves out short-range forces, which can trap a carrier whatever its α.", "Here k is in the reciprocal vectors of the cell that is given.", "The remaining notes are on the crystal's structure and ground state.", "Where empty 5f levels set the gap, that in r²SCAN can be far narrower than a hybrid functional's, and we haven't tested it against measurement.", "With spin–orbit coupling a gap in r²SCAN is usually too narrow, so it needn't be nearer the real one than the gap without."], "caution": "Some of these results are doubtful; see the notes after them.", "structure": {"cell": {"a": 7.8, "b": 8.35, "c": 7.712, "beta": 119.4}, "sites": [["K", "2a", 0, 0, 0], ["K", "4e", 0.4133, 0.1943, 0.4595], ["Np", "2c", 0, 0, 0.5], ["O", "4e", 0.1347, 0.1954, 0.5793], ["O", "4e", 0.1714, 0.5657, 0.903], ["O", "4e", 0.224, 0.6048, 0.3206], ["O", "4e", 0.4467, 0.5025, 0.6879], ["H", "4e", 0.1916, 0.7155, 0.3328], ["H", "4e", 0.3634, 0.5406, 0.5479], ["H", "4e", 0.4306, 0.5378, 0.3032]], "relaxed_in": "r²SCAN", "starting_structure": "a calculated one from the Materials Project"}, "values": {"electron_frohlich_coupling": null, "electron_polaron_binding_meV": null, "electron_polaron_mass_m_e": null, "hole_frohlich_coupling": 9.0, "hole_polaron_binding_meV": null, "hole_polaron_mass_m_e": null, "mean_longitudinal_polar_phonon_meV": 45}, "ground_state": {"method": "r²SCAN", "program": "dft", "energy_above_hull_meV_per_atom": 0, "magnetic_order": "none"}, "notes_on_the_results": {"notes": ["ε∞ is 2.68 and ε₀ is 6.45, and 1/ε∞ − 1/ε₀, as a mean over directions, is 0.217. The longitudinal polar modes that screen most lie between 18 and 103 meV. One mean stands for them only roughly.", "Electrons, at the zone-boundary point k = (0.5, 0.5, −0.5): their bands are flat in some direction, so they have no mass, and the model doesn't apply.", "Holes, at the zone-boundary point k = (0.5, 0, 0): the conductivity mass is 4.5, and α uses ⟨√m⟩² = 4.7. Summed over the polar modes, α is 9.00, and with a mean phonon of 45 meV the length √(ħ/2mω) is 4.3 Å. The polaron is bound by 516 meV, and its mass is 360. The polaron's binding and mass count as no value, since so strongly coupled a carrier may well trap itself and hop, which a large polaron's model doesn't describe."]}, "run_times": {"this_property": ["r²SCAN DFPT Γ-point phonons, permittivity and Born charges with their ground state (36 atoms, 32 k-points, 32-point k-mesh for the field's response in a reduced basis): 16 min on 16 vCPUs (AMD EPYC).", "r²SCAN single point with band energies, 4 runs (36 atoms, 3×3×3 k-mesh): from 6 s to 18 s (both of those: bands at 7 k-points) on 16 vCPUs, summing to 57 s.", "Together these used 4.5 vCPU-hours."]}}